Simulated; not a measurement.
{"formula": "MnFe3O5", "space_group": "Cmcm", "property": "surface energy and band edges", "of": {"face": "(1 3 1)", "termination": "half a plane of MnO, with 0.5 O (out of FeO) at 0.18 Å, 0.5 Fe (out of FeO) at 0.29 Å, half a plane of FeO2 at 0.51 Å, Fe0.5O (out of FeO) at 0.68 Å, FeO0.5 (out of FeO) at 0.86 Å, half a plane of MnO at 1.01 Å and O at 1.38 Å beneath it as cut"}, "method": {"name": "r²SCAN+U (U = 1.7 eV on Mn and 2.5 eV on Fe) on a slab", "program": "dft"}, "notes": ["Those differ slightly, which adds to the error of any difference between the runs, and can by itself fail a check.", "The cut isn't flat, but goes round some atoms.", "In the slab, the orbitals that have a U started from the crystal's own filling. The free atoms were slightly shaken. The outer ions' other fillings weren't searched, and one may lie lower.", "The slab is bare and stoichiometric. A learned potential (PET-OMat) chose its cut and starting positions, from which r²SCAN+U relaxed it, with its middle held.", "The remaining notes are on the crystal's structure and ground state.", "In our tests on oxides, the gap in r²SCAN with a U missed measured ones by 0.5 eV on average, and was about as often too wide as too narrow.", "r²SCAN+U can choose the wrong magnetic order, or give one to a crystal that really has none."], "caution": "Some of these results are doubtful; see the notes after them.", "structure": {"cell": {"a": 2.947, "b": 9.951, "c": 12.567}, "sites": [["Mn", "4c", 0, 0.4868, 0.25], ["Fe", "4a", 0, 0, 0], ["Fe", "8f", 0, 0.2622, 0.6127], ["O", "4c", 0, 0.8319, 0.25], ["O", "8f", 0, 0.0983, 0.1411], ["O", "8f", 0, 0.3501, 0.0475]], "relaxed_in": "r²SCAN+U (U = 1.7 eV on Mn and 2.5 eV on Fe)", "starting_structure": "a calculated one from the Open Quantum Materials Database", "slab": {"atoms": 180, "thickness_A": 10.8, "surface_cell": {"a": 6.68, "b": 25.66, "gamma": 83.9}}}, "values": {"surface_energy_J_per_m2": null, "ionisation_energy_eV": null, "electron_affinity_eV": null}, "ground_state": {"method": "r²SCAN+U", "program": "dft", "energy_above_hull_meV_per_atom": 52, "magnetic_order": "antiferromagnetic", "kind_of_order_is_decided_in_this_method": false}, "notes_on_the_results": {"notes": ["The slab, or the cell that it's set against, may not have kept the crystal's state of spins and orbitals. So its figures are unreliable, and none is given as a value.", "The cut breaks 15.3 Fe–O (1.96 to 2.17 Å) and 7.0 Mn–O (2.16 to 2.34 Å) bonds per nm², besides 1.2 Mn–O (2.89 Å) contacts, for the two new faces together.", "The remaining notes are on the crystal's structure and ground state.", "The lowest calculated mixture of competing phases rests on the fitted energy of Fe, with which that metal's compounds are usually off by 0.1 eV for each of its atoms, and seldom by over 0.3. Alloys and other metal-rich compounds of Fe are left out in r²SCAN+U, and one of them might lower the mixture.", "The magnetic order is undecided, since the lowest states are too close to rank with confidence.", "The gap depends on the order: in r²SCAN+U and on the same k-points, another state, with a net moment of 1.0 μB per formula unit, has a gap that is 0.69 eV narrower.", "In its magnetic order, a distortion strains the crystal by up to 0.3% and shifts atoms by up to 0.04 Å, which is averaged out in the structure that is given."], "on_the_method": {"known_error": "None applies, since it gives no value."}}, "run_times": {"this_property": ["The learned potential PET-OMat, first guess at the structure, which DFT may not use (36 atoms): 10 s on 4 vCPUs (AMD EPYC).", "The learned potential PET-OMat, screening and relaxations of candidate slabs, 7 runs: from 14 s (at most 96 atoms) to 12 min (at most 193 atoms, 12 faces) on 16 vCPUs, summing to 29 min.", "r²SCAN+U relaxation in a fixed cell, 10 runs (spin-polarised): from 73 s (36 atoms, 32 k-points, 6 steps) to 35 min (180 atoms, 3 k-points, cell with vacuum, 9 steps) on 16 vCPUs (AMD EPYC), summing to 82 min.", "r²SCAN+U relaxation in a fixed cell, 2 runs (spin-polarised, cell with vacuum): 19 min (180 atoms, 3 k-points, 9 steps) and 33 min (288 atoms, 4 k-points, 10 steps) on 32 vCPUs (AMD EPYC).", "r²SCAN+U single point, 15 runs (spin-polarised): from 17 s (36 atoms, 36 k-points) to 13 min (180 atoms, 10 k-points, cell with vacuum) on 16 vCPUs (AMD EPYC), summing to 54 min.", "r²SCAN+U single point (288 atoms, 10 k-points, spin-polarised, cell with vacuum): 18 min on 32 vCPUs (AMD EPYC).", "r²SCAN+U single point with band energies, 3 runs (spin-polarised): from 11 s (36 atoms, 20 k-points, bands at 1 k-point) to 22 min (180 atoms, 15 k-points, bands at 17 k-points, cell with vacuum) on 16 vCPUs (AMD EPYC), summing to 29 min.", "r²SCAN+U single point with band energies (288 atoms, 10 k-points, bands at 11 k-points, spin-polarised, cell with vacuum): 32 min on 32 vCPUs (AMD EPYC).", "HSE06 single point with band energies (36 atoms, 20 k-points, bands at 3 k-points, spin-polarised): 1.8 min on 16 vCPUs (AMD EPYC).", "PBEsol+U single point (36 atoms, 10 k-points, spin-polarised): 9 s on 16 vCPUs (Intel Xeon).", "PBEsol+U single point (36 atoms, 10 k-points, spin-polarised): 32 s on 4 vCPUs (Intel Xeon 6975P-C).", "PBEsol+U search for the lowest filling of the orbitals (36 atoms, 10 k-points, spin-polarised, light settings): 92 s on 4 vCPUs (AMD EPYC 9R45).", "HSE06 single point with band energies (36 atoms, 20 k-points, bands at 3 k-points, spin-polarised): 14 min on 16 vCPUs (Intel Xeon).", "HSE06 single point, with its SCF unconverged (108 atoms, 6 k-points, spin-polarised, cell with vacuum): 86 min on 32 vCPUs (Intel Xeon).", "HSE06 single point, with its SCF unconverged (36 atoms, 12 k-points, spin-polarised, cell with vacuum): 4.2 min on 16 vCPUs (AMD EPYC).", "HSE06 single point (108 atoms, 6 k-points, spin-polarised, cell with vacuum): 8.9 h on 32 vCPUs (Intel Xeon).", "HSE06 single point (36 atoms, 12 k-points, spin-polarised, cell with vacuum): 49 min on 16 vCPUs (AMD EPYC).", "Together these used 456 vCPU-hours.", "These runs were for 4 cuts of its faces together."]}}